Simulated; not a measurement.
{"material": "AlN with O on 6.25% of the anion sites and compensating vacancies on 2.08% of the cation sites, as a (0001) film at +1% biaxial strain", "series": ["AlN with 3 O on anion sites and 1 cation vacancy, in a cell of 48 formula units, as a film: the strain changes"], "method": "Plane-wave PAW DFT in our DFT code, with static nuclei, in a neutral periodic cell of 48 formula units, Al47N45O3. Structures were searched with the learned potential PET-MAD, which also proposed the steps, and relaxed on r²SCAN+rVV10's forces at the k-point (¼, ¼, ¼). Values in r²SCAN, PBEsol and LDA are each relaxed again in that functional, on its own lattice, and HSE06's are single points on the r²SCAN+rVV10 structures. Energies, gaps and charges are taken on four k-points that include Γ, after a search for lower electronic states, which also tries spin in the main method, and in the others if the gap is narrow. A gap is between the last filled and the first empty level there, a defect's included. The smooth cutoff is centred at 570 eV, or 510 eV in HSE06. The film is a bulk cell with no surfaces, whose plane is held at this strain from the same composition's stress-free wurtzite phase (positive is tensile). Its height is free. Coordinations are Hoppe's effective ones, with their weighted bond lengths. The dopants' and vacancies' sites aren't searched again in the reversed state, so it can differ in energy. Uniform reversal is a climbing elastic band on which the columns of atoms along c are held in step. The atoms are otherwise free. A barrier is its top over the starting state. That top wasn't tested for a second unstable direction, so a lower way may lie beside it. The polarisation is half the charge that a reversal moves along c, by Berry phases. Those phases, and the images' and the reversed state's energies, are at (¼, ¼, ¼). The steepest slope is the field along c at which the band's own path would run downhill throughout. Nothing is relaxed in a field, so it only estimates the intrinsic coercive field. Real films switch by nuclei and moving walls, at lower fields. The free path holds no atoms, and its barrier depends on the cell's size. It was searched with PET-MAD, on which its way between the saddles rests. The other methods have only the saddle that is highest in the main one.", "known_errors": ["The checks against measurements give mean differences, for r²SCAN+rVV10 unless another method is named. Our marks were set beforehand. A value's is in brackets, and changes between compositions or stresses have to be within 50% of their size, with 80% going the right way.", "The polarisation, against the remanent one of AlScN, AlBN, AlYN, AlGdN, GaScN and ZnMgO films: 7% off on 15 values (mark 10%); the changes are 37% off; 6 of 6 go the right way. This met our marks.", "The steepest slope of a uniform reversal's energy against its polarisation, in stress-free cells, against alloy films' coercive fields: 4.0 times as large on 9 values (mark 50%). This missed our marks. In clamped AlScN it's 6 times. Films switch by nuclei and moving walls.", "That slope's relative changes, against those of coercive fields: the changes are 39% off; 12 of 14 go the right way. This met our marks.", "Barriers have no measured values. Other dopants weren't checked, nor the effects of vacancies.", "VASP's r²SCAN+rVV10 differs by 1% on 6 barriers (of 228 meV per formula unit on average).", "In undoped crystals, on 24 barriers (of 409 meV per formula unit on average), the differences from the RPA are 3% for r²SCAN+rVV10, 4% for r²SCAN, 8% for PBEsol, 4% for LDA and 2% for HSE06.", "The free path is searched twice, the second time harder, and the lower sound one is kept. ", "Our DFT code warns that the Berry phases' mesh is coarse, but 2×2×4 k-points changed 7 polarisations by 0.2% at most.", "Another quasi-random arrangement of the dopants changed 12 uniform barriers by 4% on average, and 19 meV per formula unit at most."], "starting_state": {"r²SCAN+rVV10": {"a_A": 3.135, "c_A": 4.932, "c_over_a": 1.573, "mean_u": 0.3854, "least_and_most_buckling_of_a_column_A": [0.4, 0.6], "volume_per_cation_site_A3": 20.99, "by_element": {"Al": {"coordination": 4.0, "bond_A": 1.892, "bader_charge_e": 2.5}, "N": {"coordination": 4.0, "bond_A": 1.895, "bader_charge_e": -2.5}, "O": {"coordination": 3.0, "bond_A": 1.824, "bader_charge_e": -1.75}}, "mean_stress_in_the_plane_GPa": 4.4}, "gap_eV": {"r²SCAN+rVV10": 3.77, "HSE06": 4.52}}, "uniform_reversal": {"by the layered hexagonal structure": {"motion": "Each buckled layer flattens, and buckles the other way.", "barrier_meV_per_formula_unit": {"r²SCAN+rVV10": 330.2, "r²SCAN": 336.7, "PBEsol": 294.4, "LDA": 298.0, "HSE06": 329.1}, "polarisation_uC_per_cm2": {"r²SCAN+rVV10": 126.1, "r²SCAN": 125.9, "PBEsol": 124.6, "LDA": 126.6}, "steepest_slope_as_a_field_there_and_back_MV_per_cm": {"r²SCAN+rVV10": [34.1, 34.2], "r²SCAN": [34.6, 34.6], "PBEsol": [30.5, 30.5], "LDA": [31.5, 31.5]}, "reversed_state's_energy_meV_per_formula_unit": {"r²SCAN+rVV10": 0.0, "r²SCAN": 0.0, "PBEsol": 0.0, "LDA": 0.0}, "r²SCAN+rVV10": {"anions'_mean_travel_against_the_cations_A": 1.133, "effective_charge_of_an_anion_over_that_travel_e": -2.92, "images": {"charge_switched_uC_per_cm2": [0.0, 8.2, 20.2, 36.5, 59.1, 89.0, 126.1, 163.2, 193.1, 215.7, 232.0, 244.0, 252.2], "energy_meV_per_formula_unit": [0.0, 19.0, 69.7, 140.9, 223.0, 297.4, 330.5, 297.4, 223.0, 140.9, 69.7, 19.0, 0.0], "largest_force_left_eV_per_A": 0.05}}, "top": {"r²SCAN+rVV10": {"a_A": 3.135, "c_A": 4.327, "c_over_a": 1.38, "mean_u": 0.5, "least_and_most_buckling_of_a_column_A": [0.0, 0.0], "volume_per_cation_site_A3": 18.41, "by_element": {"Al": {"coordination": 3.8, "bond_A": 1.847, "bader_charge_e": 2.53}, "N": {"coordination": 3.8, "bond_A": 1.85, "bader_charge_e": -2.53}, "O": {"coordination": 2.5, "bond_A": 1.8, "bader_charge_e": -1.76}}, "mean_stress_in_the_plane_GPa": -26.5}, "gap_eV": {"r²SCAN+rVV10": 4.25, "HSE06": 4.98}}}}, "lowest_free_path_found": {"search": "PET-MAD relaxed 10 paths, towards 1 reversed state. The one that was kept, by its r²SCAN+rVV10 top, began as the route by the layered hexagonal structure, taken by single columns. It has 23 high summits in PET-MAD, of which r²SCAN+rVV10 refined 1.", "barrier_meV_per_formula_unit": {"r²SCAN+rVV10": 79.9, "r²SCAN": 76.7, "PBEsol": 77.2, "LDA": 80.3, "HSE06": 77.0}, "r²SCAN+rVV10": {"barrier_eV_per_cell": 3.84, "barrier_over_the_lowest_uniform_one": 0.24, "columns_at_the_top": {"under a fifth of the way": 5, "on their way": 2, "over four fifths of the way": 17}}, "top": {"r²SCAN+rVV10": {"a_A": 3.135, "c_A": 4.992, "c_over_a": 1.592, "mean_u": 0.5599, "least_and_most_buckling_of_a_column_A": [-0.63, 0.61], "volume_per_cation_site_A3": 21.24, "by_element": {"Al": {"coordination": 3.9, "bond_A": 1.884, "bader_charge_e": 2.5}, "N": {"coordination": 3.9, "bond_A": 1.887, "bader_charge_e": -2.5}, "O": {"coordination": 3.0, "bond_A": 1.824, "bader_charge_e": -1.75}}, "mean_stress_in_the_plane_GPa": 2.7}, "gap_eV": {"r²SCAN+rVV10": 4.07, "HSE06": 4.82}}}, "changes": {"from": "AlN with O on 6.25% of the anion sites and compensating vacancies on 2.08% of the cation sites, as a (0001) film at 0% biaxial strain", "the barrier to uniform reversal by the layered hexagonal structure, in meV per formula unit": {"r²SCAN+rVV10": -74.0, "r²SCAN": -72.7, "PBEsol": -71.1, "LDA": -74.4, "HSE06": -72.9, "methods_agree_on_the_sign": "yes"}, "the barrier on the lowest free path found, in meV per formula unit": {"r²SCAN+rVV10": -4.2, "r²SCAN": -3.8, "PBEsol": -4.5, "LDA": -4.7, "HSE06": -4.0, "methods_agree_on_the_sign": "yes"}, "the polarisation that reverses by the layered hexagonal structure, in μC/cm²": {"r²SCAN+rVV10": -4.7, "r²SCAN": -4.6, "PBEsol": -4.9, "LDA": -5.1, "methods_agree_on_the_sign": "yes"}}, "r²SCAN+rVV10_structure_at_the_top_by_the_layered_hexagonal_structure": {"cell_A": [[9.405, 0.0, 0.0], [0.0, 10.86, 0.0], [0.0, 0.0, 8.654]], "fractional_positions": {"Al": "0.0000 0.9999 0.9682; 0.1672 0.2497 0.9701; 0.0000 0.1661 0.2210; 0.1668 0.4169 0.2210; 0.0000 0.9999 0.4738; 0.1672 0.2497 0.4719; 0.0000 0.1672 0.7210; 0.1666 0.4169 0.7210; 0.0000 0.5004 0.9714; 0.1676 0.7505 0.9683; 0.0000 0.6677 0.2210; 0.1670 0.9170 0.2210; 0.0000 0.5004 0.4706; 0.1675 0.7505 0.4737; 0.0000 0.6674 0.7210; 0.1678 0.9175 0.7210; 0.3374 0.9978 0.9716; 0.5000 0.2487 0.9686; 0.3331 0.1659 0.2210; 0.5000 0.4162 0.2210; 0.3374 0.9978 0.4704; 0.5000 0.2487 0.4734; 0.3330 0.1652 0.7210; 0.5000 0.4153 0.7210; 0.3339 0.5004 0.9697; 0.5000 0.7543 0.9714; 0.3341 0.6668 0.2210; 0.5000 0.9167 0.2210; 0.3339 0.5004 0.4723; 0.5000 0.7543 0.4706; 0.3347 0.6671 0.7210; 0.6626 0.9978 0.9716; 0.8328 0.2497 0.9701; 0.6669 0.1659 0.2210; 0.8332 0.4169 0.2210; 0.6626 0.9978 0.4704; 0.8328 0.2497 0.4719; 0.6670 0.1652 0.7210; 0.8334 0.4169 0.7210; 0.6660 0.5004 0.9697; 0.8325 0.7505 0.9683; 0.6659 0.6668 0.2210; 0.8330 0.9170 0.2210; 0.6661 0.5004 0.4723; 0.8324 0.7505 0.4737; 0.6653 0.6671 0.7210; 0.8322 0.9175 0.7210", "N": "0.0000 0.9986 0.2210; 0.1674 0.2500 0.2210; 0.0000 0.1668 0.4700; 0.1670 0.4168 0.4708; 0.0000 0.0006 0.7210; 0.1666 0.2502 0.7210; 0.0000 0.1668 0.9720; 0.1670 0.4168 0.9711; 0.0000 0.5006 0.2210; 0.1677 0.7504 0.2210; 0.0000 0.6676 0.4710; 0.1681 0.9174 0.4765; 0.0000 0.5007 0.7210; 0.1676 0.7505 0.7210; 0.0000 0.6676 0.9710; 0.1681 0.9175 0.9654; 0.3305 0.0012 0.2210; 0.5000 0.2489 0.2210; 0.3334 0.1648 0.4764; 0.5000 0.4156 0.4705; 0.5000 0.2484 0.7210; 0.3334 0.1647 0.9656; 0.5000 0.4156 0.9714; 0.3334 0.5007 0.2210; 0.5000 0.7474 0.2210; 0.3350 0.6676 0.4766; 0.5000 0.9167 0.4540; 0.3339 0.4996 0.7210; 0.3350 0.6676 0.9654; 0.5000 0.9167 0.9880; 0.6695 0.0012 0.2210; 0.8326 0.2500 0.2210; 0.6666 0.1647 0.4764; 0.8330 0.4168 0.4708; 0.8334 0.2502 0.7210; 0.6666 0.1648 0.9656; 0.8330 0.4168 0.9711; 0.6666 0.5007 0.2210; 0.8323 0.7504 0.2210; 0.6650 0.6676 0.4766; 0.8319 0.9175 0.4765; 0.6661 0.4996 0.7210; 0.8324 0.7505 0.7210; 0.6650 0.6676 0.9653; 0.8319 0.9174 0.9654", "O": "0.3264 0.0033 0.7210; 0.5000 0.7431 0.7210; 0.6736 0.0033 0.7210"}}, "run_times": ["one route's r²SCAN+rVV10 relaxations and elastic bands in our DFT code, with starts and steps from PET-MAD (95 atoms): 429 s on 8 vCPUs (AMD EPYC 9755).", "a search for paths with PET-MAD, and its r²SCAN+rVV10 saddles in our DFT code, 2 runs (95 atoms): 2,834 to 6,480 s each on 16 vCPUs (AMD EPYC 9755).", "r²SCAN+rVV10 single points in our DFT code, with a search for lower electronic states and Bader charges (95 atoms): 304 s on 8 vCPUs (AMD EPYC 9755).", "the phases, bands and saddle relaxed again in r²SCAN, in our DFT code, with steps from PET-MAD (95 atoms): 393 s on 8 vCPUs (AMD EPYC 9755).", "r²SCAN single points in our DFT code, with a search for lower electronic states (95 atoms): 73 s on 8 vCPUs (AMD EPYC 9755).", "the phases, bands and saddle relaxed again in PBEsol, in our DFT code, with steps from PET-MAD (95 atoms): 242 s on 8 vCPUs (AMD EPYC 9755).", "PBEsol single points in our DFT code, with a search for lower electronic states (95 atoms): 47 s on 8 vCPUs (AMD EPYC 9755).", "the phases, bands and saddle relaxed again in LDA, in our DFT code, with steps from PET-MAD (95 atoms): 331 s on 8 vCPUs (AMD EPYC 9755).", "LDA single points in our DFT code, with a search for lower electronic states (95 atoms): 36 s on 8 vCPUs (AMD EPYC 9755).", "HSE06 single points in our DFT code, with a search for lower electronic states (95 atoms): 23 s on one H100.", "r²SCAN+rVV10 single points in our DFT code, with a search for lower electronic states and Berry phases (95 atoms): 156 s on 8 vCPUs (AMD EPYC 9755).", "r²SCAN single points in our DFT code, with a search for lower electronic states and Berry phases (95 atoms): 121 s on 8 vCPUs (AMD EPYC 9755).", "PBEsol single points in our DFT code, with a search for lower electronic states and Berry phases (95 atoms): 74 s on 8 vCPUs (AMD EPYC 9755).", "LDA single points in our DFT code, with a search for lower electronic states and Berry phases (95 atoms): 84 s on 8 vCPUs (AMD EPYC 9755)."]}